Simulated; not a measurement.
{"formula": "Zr6ON2", "space_group": "Pnnm", "property": "Bader charges", "method": {"name": "r²SCAN, with Bader's analysis of the density", "program": "our DFT code", "known_error": "In our tests on over 100 crystals, our DFT code's and VASP's mean charges of an element differed by 0.01 e in the median, and by about 0.3 e at most, in perchlorates, where our DFT code's match a calculation with all the electrons."}, "notes": ["Sites are numbered by element in the order of the structure's list, and are given only where an element's atoms differ by 0.05 e or more.", "A Bader charge is not an oxidation state: in a salt it's usually smaller, and in an alloy it also counts how the atoms share the space.", "Our own script averages the atoms' charges, and gives any maximum of the density on a bond between two like atoms of a non-metal or metalloid to those atoms.", "Electrons between the atoms, as in an electride, count as an atom's unless the density has a maximum there."], "structure": {"cell": {"a": 5.198, "b": 5.662, "c": 9.851}, "sites": [["Zr", "4g", 0.2396, 0.3345, 0], ["Zr", "8h", 0.2515, 0.8352, 0.17], ["O", "2a", 0, 0, 0], ["N", "4f", 0, 0.5, 0.1643]], "relaxed_in": "r²SCAN", "starting_structure": "a calculated one from the Alexandria database"}, "values": {"mean_charges_e": {"Zr": 0.93, "O": -1.49, "N": -1.94}, "charges_of_unlike_sites_e": {"Zr1": 1.07, "Zr2": 0.86}, "mean_basin_volumes_Å3": {"Zr": 18.1, "O": 10.8, "N": 12.3}, "electrons_outside_the_atoms_per_formula_unit": 0.2}, "ground_state": {"method": "r²SCAN", "program": "our DFT code", "energy_above_hull_meV_per_atom": 35, "magnetic_order": "none"}, "notes_on_the_results": {"notes": ["The density has maxima away from the nuclei, whose 0.20 electrons per formula unit belong to no atom."]}, "run_times": {"this_property": ["Our DFT code, r²SCAN single point with Bader charges (18 atoms, 320 k-points): 22 s on 16 vCPUs (AMD EPYC)."]}}